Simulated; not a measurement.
{"formula": "Pt3Ga7", "space_group": "Im-3m", "property": "plasma frequency and Fermi velocity", "method": {"name": "r²SCAN", "program": "The DFT code and BoltzTraP2 26.3.1", "known_error": "In our tests on 28 metals, its plasma frequencies missed the measured ones by 13% in the median and were mostly too high, most of all in the magnets Fe and FeSn, at 1.7 and 2.6 times the measured."}, "notes": ["BoltzTraP2 interpolated the bands from 413 irreducible k-points. The sums over the Fermi surface are at 300 K, without spin–orbit coupling. The plasma frequency is Drude's, unscreened. All electrons are taken to have one mean free path λ, which isn't calculated. Correlations that make electrons heavier are left out."], "values": {"plasma_frequency_eV": 4.92, "rms_fermi_velocity_1e5_m_per_s": 8.51, "resistivity_times_mean_free_path_1e-16_ohm_m2": 17.8}, "structure": {"cell": {"a": 8.797}, "sites": [["Pt", "12e", 0.3412, 0, 0], ["Ga", "12d", 0.25, 0, 0.5], ["Ga", "16f", 0.1642, 0.1642, 0.1642]], "relaxed_in": "r²SCAN", "starting_structure": "a calculated one from the Materials Project"}, "ground_state": {"method": "r²SCAN", "program": "dft", "energy_above_hull_meV_per_atom": 9, "magnetic_order": "none"}, "run_times": {"this_property": ["r²SCAN single point with band energies (20 atoms, 5×5×5 k-mesh, bands at 16 k-points): 15 s on 4 vCPUs (AMD EPYC).", "r²SCAN single point with band energies, 8 runs (20 atoms, 5×5×5 k-mesh): from 9 s (bands at 35 k-points) to 40 s (bands at 413 k-points) on 16 vCPUs (AMD EPYC), summing to 3.8 min.", "BoltzTraP2, band interpolation and Boltzmann transport, 5 runs (20 atoms): from 6 s (6 bands, 16 irreducible k-points) to 11 s (7 bands, 165 irreducible k-points) on 4 vCPUs (Intel Xeon), summing to 46 s.", "Together these used 64 vCPU-minutes."]}}